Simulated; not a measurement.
{"material": "amorphous Ta₀.₆La₀.₄O₂.₁ on GaN", "family": "amorphous insulators on GaN and silicon carbide", "design": {"channel": "GaN", "host": "Ta", "guest": "La", "share": 0.4, "nitrogen": 0}, "what": "one periodic stack of amorphous Ta₀.₆La₀.₄O₂.₁ and GaN(0001), with two interfaces", "formula": "Ga120La13Ta19H18N120O76", "method": "Quenched from the melt with the learned potential PET-MAD, and partly relaxed in r²SCAN with the channel's inner planes held. The barriers use this stack's line-up, HSE06 edges for the channel, and dielectric-dependent PBE0 edges for the vibrating glass. The channel is two mirrored halves, whose backs are capped with hydrogen and face each other across a gap.", "check_against_measurements": {"summary": "Barriers for holes were compared with 18 photoemission values from three groups, mostly of simple oxides on GaN. A change of insulator within one group's values was 0.63 eV off, against 1.03 eV for predicting no change, but among the metal oxides alone it was hardly better than predicting no change. Barriers for electrons failed the same check (1.6 eV off, no better than no change), and oxynitrides, the interface's own dipole and the other properties are unchecked.", "properties": {"barrier for holes": {"bar": "missed, with an error in a change of 0.63 eV, where 0.5 was allowed and predicting no change gives 1.03", "least_change_taken_as_resolved": "0.65 eV"}}, "failed": {"barrier for electrons": "an error in a change of 1.63 eV, against a bar of 0.50 and 1.60 for predicting no change"}}, "known_limit": "Against 12 measured cases on GaN and SiC, ten of this method's conduction edges were within about 0.8 eV, as often high as low. MgO's was about 3 eV too low, and that of an oxide of Al and Ti 1.5 eV too high. So a change in the barrier for electrons between insulators was no better than predicting none.", "caveats": ["By our own rule, a cell is partly crystallised if its cations' strongest Bragg peak is over half a perfect crystal's. Glassy ones have 0.15 to 0.4 of it, and some lie between.", "The hybrid's gaps of these glasses can miss those of real films by about 2 eV either way. Silica's is 9.9 eV against a measured 8.9 (Afanas'ev and Stesmans, 2000), and MgO's barriers on GaN are 2.3 eV for holes and 0.1 for electrons, against a measured 1.2 and 2.8 (Supardan and colleagues, 2019)."], "against_photoemission": "This very pair wasn't compared. In the check's Ta₂O₅ on GaN, the insulator's conduction edge over the channel's valence edge is 0.78 eV above one group's measured value, and the barrier for holes is 0.44 eV above one group's measured value. This design may miss by another amount.", "quench_ps": 13.8, "partly_crystallised": false, "strongest_bragg_peak_of_the_cations": 0.475, "barriers_ev": {"electrons": 2.044, "holes": 0.666}, "r2scan_gap_at_one_k_point_ev": 2.236, "largest_force_left_ev_angstrom": 0.272, "structure_from_learned_potential": {"lattice_angstrom": [[9.567, 5.524, 0.0], [-9.567, 5.524, 0.0], [0.0, 0.0, 44.874]], "sites_fractional": [["Ga", 0.0035, 0.4991, 0.6244], ["Ga", 0.166, 0.8327, 0.624], ["Ga", 0.0048, 0.0028, 0.627], ["Ga", 0.1653, 0.3297, 0.628], ["Ga", 0.3313, 0.6669, 0.6269], ["Ga", 0.3357, 0.1612, 0.6231], ["Ga", 0.5009, 0.499, 0.6179], ["Ga", 0.6662, 0.8315, 0.6272], ["Ga", 0.497, 0.9932, 0.6242], ["Ga", 0.6702, 0.3347, 0.6241], ["Ga", 0.8375, 0.6637, 0.6266], ["Ga", 0.8341, 0.1634, 0.6276], ["N", 0.1672, 0.6659, 0.6104], ["N", 0.3336, 0.9965, 0.6093], ["N", 0.1708, 0.169, 0.6112], ["N", 0.3319, 0.4985, 0.6128], ["N", 0.5004, 0.8279, 0.6111], ["N", 0.5018, 0.3323, 0.6104], ["N", 0.6701, 0.6657, 0.612], ["N", 0.8338, 0.9958, 0.6124], ["N", 0.6656, 0.164, 0.6121], ["N", 0.8361, 0.499, 0.6102], ["N", 0.9987, 0.8334, 0.6116], ["N", 0.0023, 0.3306, 0.612], ["Ga", 0.1667, 0.6666, 0.5672], ["Ga", 0.3333, 0.999, 0.5664], ["Ga", 0.1664, 0.167, 0.5676], ["Ga", 0.3306, 0.4996, 0.5673], ["Ga", 0.5002, 0.8323, 0.5676], ["Ga", 0.5003, 0.3317, 0.5661], ["Ga", 0.6696, 0.6691, 0.5671], ["Ga", 0.8337, 0.9996, 0.5684], ["Ga", 0.667, 0.1659, 0.5679], ["Ga", 0.8342, 0.5005, 0.5671], ["Ga", 0.9999, 0.8339, 0.5678], ["Ga", 0.0, 0.3324, 0.568], ["N", 0.0, 0.5, 0.5531], ["N", 0.1667, 0.8333, 0.5531], ["N", 0.0, 0.0, 0.5531], ["N", 0.1667, 0.3333, 0.5531], ["N", 0.3333, 0.6667, 0.5531], ["N", 0.3333, 0.1667, 0.5531], ["N", 0.5, 0.5, 0.5531], ["N", 0.6667, 0.8333, 0.5531], ["N", 0.5, 0.0, 0.5531], ["N", 0.6667, 0.3333, 0.5531], ["N", 0.8333, 0.6667, 0.5531], ["N", 0.8333, 0.1667, 0.5531], ["Ga", 0.0, 0.5, 0.5095], ["Ga", 0.1667, 0.8333, 0.5095], ["Ga", 0.0, 0.0, 0.5095], ["Ga", 0.1667, 0.3333, 0.5095], ["Ga", 0.3333, 0.6667, 0.5095], ["Ga", 0.3333, 0.1667, 0.5095], ["Ga", 0.5, 0.5, 0.5095], ["Ga", 0.6667, 0.8333, 0.5095], ["Ga", 0.5, 0.0, 0.5095], ["Ga", 0.6667, 0.3333, 0.5095], ["Ga", 0.8333, 0.6667, 0.5095], ["Ga", 0.8333, 0.1667, 0.5095], ["N", 0.1667, 0.6667, 0.4952], ["N", 0.3333, 1.0, 0.4952], ["N", 0.1667, 0.1667, 0.4952], ["N", 0.3333, 0.5, 0.4952], ["N", 0.5, 0.8333, 0.4952], ["N", 0.5, 0.3333, 0.4952], ["N", 0.6667, 0.6667, 0.4952], ["N", 0.8333, 1.0, 0.4952], ["N", 0.6667, 0.1667, 0.4952], ["N", 0.8333, 0.5, 0.4952], ["N", 0.0, 0.8333, 0.4952], ["N", 1.0, 0.3333, 0.4952], ["Ga", 0.1667, 0.6667, 0.4516], ["Ga", 0.3333, 1.0, 0.4516], ["Ga", 0.1667, 0.1667, 0.4516], ["Ga", 0.3333, 0.5, 0.4516], ["Ga", 0.5, 0.8333, 0.4516], ["Ga", 0.5, 0.3333, 0.4516], ["Ga", 0.6667, 0.6667, 0.4516], ["Ga", 0.8333, 1.0, 0.4516], ["Ga", 0.6667, 0.1667, 0.4516], ["Ga", 0.8333, 0.5, 0.4516], ["Ga", 0.0, 0.8333, 0.4516], ["Ga", 1.0, 0.3333, 0.4516], ["N", 0.0, 0.5, 0.4374], ["N", 0.1667, 0.8333, 0.4374], ["N", 0.0, 0.0, 0.4374], ["N", 0.1667, 0.3333, 0.4374], ["N", 0.3333, 0.6667, 0.4374], ["N", 0.3333, 0.1667, 0.4374], ["N", 0.5, 0.5, 0.4374], ["N", 0.6667, 0.8333, 0.4374], ["N", 0.5, 0.0, 0.4374], ["N", 0.6667, 0.3333, 0.4374], ["N", 0.8333, 0.6667, 0.4374], ["N", 0.8333, 0.1667, 0.4374], ["Ga", 0.0, 0.5, 0.3937], ["Ga", 0.1667, 0.8333, 0.3937], ["Ga", 0.0, 0.0, 0.3937], ["Ga", 0.1667, 0.3333, 0.3937], ["Ga", 0.3333, 0.6667, 0.3937], ["Ga", 0.3333, 0.1667, 0.3937], ["Ga", 0.5, 0.5, 0.3937], ["Ga", 0.6667, 0.8333, 0.3937], ["Ga", 0.5, 0.0, 0.3937], ["Ga", 0.6667, 0.3333, 0.3937], ["Ga", 0.8333, 0.6667, 0.3937], ["Ga", 0.8333, 0.1667, 0.3937], ["N", 0.1667, 0.6667, 0.3795], ["N", 0.3333, 1.0, 0.3795], ["N", 0.1667, 0.1667, 0.3795], ["N", 0.3333, 0.5, 0.3795], ["N", 0.5, 0.8333, 0.3795], ["N", 0.5, 0.3333, 0.3795], ["N", 0.6667, 0.6667, 0.3795], ["N", 0.8333, 1.0, 0.3795], ["N", 0.6667, 0.1667, 0.3795], ["N", 0.8333, 0.5, 0.3795], ["N", 0.0, 0.8333, 0.3795], ["N", 1.0, 0.3333, 0.3795], ["H", 0.3333, 1.0, 0.3568], ["H", 0.1667, 0.1667, 0.3568], ["H", 0.3333, 0.5, 0.3568], ["H", 0.5, 0.8333, 0.3568], ["H", 0.6667, 0.6667, 0.3568], ["H", 0.6667, 0.1667, 0.3568], ["H", 0.8333, 0.5, 0.3568], ["H", 0.0, 0.8333, 0.3568], ["H", 1.0, 0.3333, 0.3568], ["Ga", 0.9932, 0.4952, 0.0014], ["Ga", 0.165, 0.8398, 0.9986], ["Ga", 0.9961, 0.0109, 0.0007], ["Ga", 0.1657, 0.3333, 0.9985], ["Ga", 0.3311, 0.667, 0.0072], ["Ga", 0.327, 0.1627, 0.9977], ["Ga", 0.5039, 0.5024, 0.9985], ["Ga", 0.6683, 0.832, 0.0012], ["Ga", 0.5017, 0.9997, 0.9989], ["Ga", 0.6644, 0.3348, 0.0007], ["Ga", 0.8349, 0.6685, 0.9996], ["Ga", 0.8302, 0.1636, 0.0009], ["N", 0.1628, 0.6685, 0.013], ["N", 0.3342, 0.9998, 0.0128], ["N", 0.1695, 0.1713, 0.0145], ["N", 0.3346, 0.5007, 0.0132], ["N", 0.4995, 0.8322, 0.0148], ["N", 0.4935, 0.3305, 0.0127], ["N", 0.6679, 0.6663, 0.0145], ["N", 0.8261, 0.9987, 0.0163], ["N", 0.6617, 0.1666, 0.0149], ["N", 0.8311, 0.5014, 0.0156], ["N", 0.9994, 0.8409, 0.0131], ["N", 0.9999, 0.332, 0.0141], ["Ga", 0.1645, 0.6672, 0.0584], ["Ga", 0.334, 0.0007, 0.057], ["Ga", 0.1676, 0.1673, 0.0577], ["Ga", 0.3337, 0.4979, 0.0581], ["Ga", 0.502, 0.8353, 0.0587], ["Ga", 0.4987, 0.3323, 0.057], ["Ga", 0.6671, 0.6665, 0.0578], ["Ga", 0.8328, 0.0002, 0.0588], ["Ga", 0.666, 0.1668, 0.0579], ["Ga", 0.8323, 0.5001, 0.0584], ["Ga", 0.9995, 0.8345, 0.0573], ["Ga", 0.0001, 0.3325, 0.0578], ["N", 0.0, 0.5, 0.0721], ["N", 0.1667, 0.8333, 0.0721], ["N", 0.0, 0.0, 0.0721], ["N", 0.1667, 0.3333, 0.0721], ["N", 0.3333, 0.6667, 0.0721], ["N", 0.3333, 0.1667, 0.0721], ["N", 0.5, 0.5, 0.0721], ["N", 0.6667, 0.8333, 0.0721], ["N", 0.5, 0.0, 0.0721], ["N", 0.6667, 0.3333, 0.0721], ["N", 0.8333, 0.6667, 0.0721], ["N", 0.8333, 0.1667, 0.0721], ["Ga", 0.0, 0.5, 0.1158], ["Ga", 0.1667, 0.8333, 0.1158], ["Ga", 0.0, 0.0, 0.1158], ["Ga", 0.1667, 0.3333, 0.1158], ["Ga", 0.3333, 0.6667, 0.1158], ["Ga", 0.3333, 0.1667, 0.1158], ["Ga", 0.5, 0.5, 0.1158], ["Ga", 0.6667, 0.8333, 0.1158], ["Ga", 0.5, 0.0, 0.1158], ["Ga", 0.6667, 0.3333, 0.1158], ["Ga", 0.8333, 0.6667, 0.1158], ["Ga", 0.8333, 0.1667, 0.1158], ["N", 0.1667, 0.6667, 0.13], ["N", 0.3333, 1.0, 0.13], ["N", 0.1667, 0.1667, 0.13], ["N", 0.3333, 0.5, 0.13], ["N", 0.5, 0.8333, 0.13], ["N", 0.5, 0.3333, 0.13], ["N", 0.6667, 0.6667, 0.13], ["N", 0.8333, 1.0, 0.13], ["N", 0.6667, 0.1667, 0.13], ["N", 0.8333, 0.5, 0.13], ["N", 0.0, 0.8333, 0.13], ["N", 1.0, 0.3333, 0.13], ["Ga", 0.1667, 0.6667, 0.1736], ["Ga", 0.3333, 1.0, 0.1736], ["Ga", 0.1667, 0.1667, 0.1736], ["Ga", 0.3333, 0.5, 0.1736], ["Ga", 0.5, 0.8333, 0.1736], ["Ga", 0.5, 0.3333, 0.1736], ["Ga", 0.6667, 0.6667, 0.1736], ["Ga", 0.8333, 1.0, 0.1736], ["Ga", 0.6667, 0.1667, 0.1736], ["Ga", 0.8333, 0.5, 0.1736], ["Ga", 0.0, 0.8333, 0.1736], ["Ga", 1.0, 0.3333, 0.1736], ["N", 0.0, 0.5, 0.1879], ["N", 0.1667, 0.8333, 0.1879], ["N", 0.0, 0.0, 0.1879], ["N", 0.1667, 0.3333, 0.1879], ["N", 0.3333, 0.6667, 0.1879], ["N", 0.3333, 0.1667, 0.1879], ["N", 0.5, 0.5, 0.1879], ["N", 0.6667, 0.8333, 0.1879], ["N", 0.5, 0.0, 0.1879], ["N", 0.6667, 0.3333, 0.1879], ["N", 0.8333, 0.6667, 0.1879], ["N", 0.8333, 0.1667, 0.1879], ["Ga", 0.0, 0.5, 0.2315], ["Ga", 0.1667, 0.8333, 0.2315], ["Ga", 0.0, 0.0, 0.2315], ["Ga", 0.1667, 0.3333, 0.2315], ["Ga", 0.3333, 0.6667, 0.2315], ["Ga", 0.3333, 0.1667, 0.2315], ["Ga", 0.5, 0.5, 0.2315], ["Ga", 0.6667, 0.8333, 0.2315], ["Ga", 0.5, 0.0, 0.2315], ["Ga", 0.6667, 0.3333, 0.2315], ["Ga", 0.8333, 0.6667, 0.2315], ["Ga", 0.8333, 0.1667, 0.2315], ["N", 0.1667, 0.6667, 0.2458], ["N", 0.3333, 1.0, 0.2458], ["N", 0.1667, 0.1667, 0.2458], ["N", 0.3333, 0.5, 0.2458], ["N", 0.5, 0.8333, 0.2458], ["N", 0.5, 0.3333, 0.2458], ["N", 0.6667, 0.6667, 0.2458], ["N", 0.8333, 1.0, 0.2458], ["N", 0.6667, 0.1667, 0.2458], ["N", 0.8333, 0.5, 0.2458], ["N", 0.0, 0.8333, 0.2458], ["N", 1.0, 0.3333, 0.2458], ["H", 0.3333, 1.0, 0.2685], ["H", 0.1667, 0.1667, 0.2685], ["H", 0.3333, 0.5, 0.2685], ["H", 0.5, 0.8333, 0.2685], ["H", 0.6667, 0.6667, 0.2685], ["H", 0.6667, 0.1667, 0.2685], ["H", 0.8333, 0.5, 0.2685], ["H", 0.0, 0.8333, 0.2685], ["H", 1.0, 0.3333, 0.2685], ["O", 0.3572, 0.0786, 0.7827], ["O", 0.5519, 0.3783, 0.9055], ["La", 0.5326, 0.8543, 0.8557], ["Ta", 0.6315, 0.8197, 0.7088], ["O", 0.639, 0.8558, 0.7674], ["La", 0.867, 0.7927, 0.8644], ["O", 0.9655, 0.4843, 0.9608], ["O", 0.5628, 0.6353, 0.7258], ["O", 0.361, 0.4321, 0.8554], ["O", 0.5558, 0.1023, 0.8591], ["O", 0.0663, 0.2786, 0.847], ["Ta", 0.054, 0.6379, 0.7557], ["O", 0.3946, 0.0325, 0.9124], ["O", 0.8126, 0.3169, 0.7103], ["O", 0.9663, 0.4261, 0.7573], ["O", 0.6754, 0.3592, 0.9593], ["O", 0.2161, 0.6127, 0.7579], ["O", 0.3813, 0.3382, 0.709], ["O", 0.7015, 0.9922, 0.8992], ["Ta", 0.6774, 0.5356, 0.9313], ["O", 0.6199, 0.3169, 0.7428], ["O", 0.7837, 0.1809, 0.9622], ["O", 0.9129, 0.4442, 0.8655], ["O", 0.4675, 0.7429, 0.9119], ["O", 0.7385, 0.54, 0.8431], ["La", 0.404, 0.2971, 0.7624], ["O", 0.6851, 0.8447, 0.9601], ["La", 0.4113, 0.8633, 0.7647], ["Ta", 0.5412, 0.4942, 0.8381], ["Ta", 0.0637, 0.2113, 0.9325], ["O", 0.8468, 0.3277, 0.8125], ["O", 0.6087, 0.2871, 0.798], ["O", 0.0557, 0.0202, 0.8496], ["La", 0.0985, 0.9634, 0.7963], ["O", 0.6407, 0.798, 0.6678], ["O", 0.8188, 0.882, 0.7206], ["O", 0.8417, 0.8589, 0.7998], ["Ta", 0.3093, 0.8233, 0.6894], ["Ta", 0.7638, 0.3265, 0.7686], ["O", 0.1876, 0.3621, 0.9571], ["O", 0.9915, 0.7962, 0.7553], ["O", 0.5299, 0.5008, 0.7973], ["Ta", 0.4773, 0.1195, 0.8177], ["O", 0.9648, 0.1171, 0.779], ["La", 0.7435, 0.6805, 0.7642], ["La", 0.8312, 0.207, 0.865], ["O", 0.7526, 0.1517, 0.7656], ["O", 0.4844, 0.2786, 0.8478], ["Ta", 0.8101, 0.3261, 0.9374], ["O", 0.2775, 0.7152, 0.8662], ["La", 0.8967, 0.1553, 0.7131], ["O", 0.981, 0.0988, 0.967], ["O", 0.1435, 0.7184, 0.7171], ["O", 0.3066, 0.6646, 0.6674], ["Ta", 0.8952, 0.5111, 0.8297], ["Ta", 0.2347, 0.1936, 0.6874], ["La", 0.1087, 0.3702, 0.7936], ["O", 0.2478, 0.3756, 0.7562], ["Ta", 0.7802, 0.997, 0.7916], ["O", 0.6766, 0.3603, 0.6654], ["La", 0.3087, 0.5199, 0.7164], ["O", 0.1734, 0.8379, 0.665], ["O", 0.681, 0.2371, 0.9057], ["O", 0.5047, 0.9604, 0.9589], ["O", 0.0594, 0.0401, 0.9183], ["O", 0.8355, 0.153, 0.6673], ["O", 0.0882, 0.5557, 0.8179], ["O", 0.3676, 0.9715, 0.7184], ["O", 0.8468, 0.5161, 0.9155], ["O", 0.1464, 0.838, 0.957], ["O", 0.878, 0.5821, 0.7233], ["La", 0.5686, 0.1582, 0.6986], ["O", 0.2785, 0.1208, 0.9572], ["O", 0.8486, 0.6588, 0.9587], ["O", 0.5433, 0.5271, 0.9583], ["O", 0.4277, 0.7683, 0.7165], ["O", 0.3544, 0.1548, 0.6642], ["O", 0.6601, 0.0058, 0.7136], ["O", 0.5576, 0.016, 0.8057], ["O", 0.2408, 0.2221, 0.8137], ["O", 0.6057, 0.6819, 0.8492], ["O", 0.292, 0.9528, 0.8334], ["O", 0.4638, 0.9608, 0.6646], ["O", 0.7609, 0.0042, 0.8336], ["Ta", 0.0211, 0.6669, 0.932], ["Ta", 0.8479, 0.4789, 0.6876], ["O", 0.7224, 0.6798, 0.9057], ["O", 0.0498, 0.0306, 0.667], ["O", 0.0111, 0.7244, 0.8362], ["O", 0.8504, 0.6477, 0.6673], ["Ta", 0.5954, 0.8981, 0.9328], ["La", 0.2669, 0.534, 0.8962], ["La", 0.0028, 0.8416, 0.7025], ["O", 0.1521, 0.6222, 0.9222], ["O", 0.1836, 0.2914, 0.8983], ["O", 0.1705, 0.7844, 0.7854], ["O", 0.8559, 0.5414, 0.7838], ["Ta", 0.2144, 0.7506, 0.83], ["O", 0.3729, 0.7553, 0.8129], ["O", 0.9472, 0.278, 0.9159], ["O", 0.1805, 0.3228, 0.6705], ["Ta", 0.1909, 0.212, 0.8547], ["Ta", 0.2099, 0.0035, 0.9234], ["Ta", 0.4939, 0.1984, 0.8878], ["O", 0.2866, 0.1383, 0.8864], ["O", 0.1512, 0.0895, 0.7214], ["O", 0.9978, 0.4972, 0.6658], ["O", 0.0664, 0.8138, 0.9035]]}, "structure_after_r2scan": {"lattice_angstrom": [[9.567, 5.524, 0.0], [-9.567, 5.524, 0.0], [0.0, 0.0, 44.874]], "sites_fractional": [["Ga", 0.0053, 0.5016, 0.624], ["Ga", 0.1676, 0.8345, 0.6241], ["Ga", 0.0069, 0.0052, 0.6271], ["Ga", 0.1669, 0.3318, 0.6282], ["Ga", 0.3329, 0.6693, 0.6268], ["Ga", 0.3365, 0.1627, 0.6234], ["Ga", 0.5023, 0.5006, 0.6187], ["Ga", 0.6673, 0.8332, 0.6275], ["Ga", 0.4989, 0.9958, 0.6244], ["Ga", 0.6716, 0.3374, 0.6242], ["Ga", 0.8392, 0.6666, 0.6265], ["Ga", 0.8379, 0.165, 0.628], ["N", 0.1692, 0.6683, 0.6102], ["N", 0.3353, 0.9986, 0.6093], ["N", 0.1726, 0.1717, 0.611], ["N", 0.3335, 0.5006, 0.6126], ["N", 0.5021, 0.8303, 0.6111], ["N", 0.5028, 0.3338, 0.6103], ["N", 0.6711, 0.6675, 0.612], ["N", 0.8352, 0.9964, 0.6122], ["N", 0.6688, 0.1665, 0.6124], ["N", 0.8376, 0.5014, 0.61], ["N", 0.0009, 0.8357, 0.6113], ["N", 0.0046, 0.3331, 0.6117], ["Ga", 0.167, 0.6671, 0.5673], ["Ga", 0.3335, 0.9993, 0.5667], ["Ga", 0.1666, 0.1674, 0.5678], ["Ga", 0.3308, 0.4998, 0.5676], ["Ga", 0.5004, 0.8327, 0.5678], ["Ga", 0.5003, 0.332, 0.5664], ["Ga", 0.6696, 0.6693, 0.5674], ["Ga", 0.8339, 0.9995, 0.5686], ["Ga", 0.6676, 0.1662, 0.5682], ["Ga", 0.8344, 0.5008, 0.5672], ["Ga", 0.0001, 0.8342, 0.568], ["Ga", 0.0004, 0.3327, 0.5682], ["N", 0.0, 0.5, 0.5531], ["N", 0.1667, 0.8333, 0.5531], ["N", 0.0, 0.0, 0.5531], ["N", 0.1667, 0.3333, 0.5531], ["N", 0.3333, 0.6667, 0.5531], ["N", 0.3333, 0.1667, 0.5531], ["N", 0.5, 0.5, 0.5531], ["N", 0.6667, 0.8333, 0.5531], ["N", 0.5, 0.0, 0.5531], ["N", 0.6667, 0.3333, 0.5531], ["N", 0.8333, 0.6667, 0.5531], ["N", 0.8333, 0.1667, 0.5531], ["Ga", 0.0, 0.5, 0.5095], ["Ga", 0.1667, 0.8333, 0.5095], ["Ga", 0.0, 0.0, 0.5095], ["Ga", 0.1667, 0.3333, 0.5095], ["Ga", 0.3333, 0.6667, 0.5095], ["Ga", 0.3333, 0.1667, 0.5095], ["Ga", 0.5, 0.5, 0.5095], ["Ga", 0.6667, 0.8333, 0.5095], ["Ga", 0.5, 0.0, 0.5095], ["Ga", 0.6667, 0.3333, 0.5095], ["Ga", 0.8333, 0.6667, 0.5095], ["Ga", 0.8333, 0.1667, 0.5095], ["N", 0.1667, 0.6667, 0.4952], ["N", 0.3333, 1.0, 0.4952], ["N", 0.1667, 0.1667, 0.4952], ["N", 0.3333, 0.5, 0.4952], ["N", 0.5, 0.8333, 0.4952], ["N", 0.5, 0.3333, 0.4952], ["N", 0.6667, 0.6667, 0.4952], ["N", 0.8333, 1.0, 0.4952], ["N", 0.6667, 0.1667, 0.4952], ["N", 0.8333, 0.5, 0.4952], ["N", 0.0, 0.8333, 0.4952], ["N", 1.0, 0.3333, 0.4952], ["Ga", 0.1667, 0.6667, 0.4516], ["Ga", 0.3333, 1.0, 0.4516], ["Ga", 0.1667, 0.1667, 0.4516], ["Ga", 0.3333, 0.5, 0.4516], ["Ga", 0.5, 0.8333, 0.4516], ["Ga", 0.5, 0.3333, 0.4516], ["Ga", 0.6667, 0.6667, 0.4516], ["Ga", 0.8333, 1.0, 0.4516], ["Ga", 0.6667, 0.1667, 0.4516], ["Ga", 0.8333, 0.5, 0.4516], ["Ga", 0.0, 0.8333, 0.4516], ["Ga", 1.0, 0.3333, 0.4516], ["N", 0.0, 0.5, 0.4374], ["N", 0.1667, 0.8333, 0.4374], ["N", 0.0, 0.0, 0.4374], ["N", 0.1667, 0.3333, 0.4374], ["N", 0.3333, 0.6667, 0.4374], ["N", 0.3333, 0.1667, 0.4374], ["N", 0.5, 0.5, 0.4374], ["N", 0.6667, 0.8333, 0.4374], ["N", 0.5, 0.0, 0.4374], ["N", 0.6667, 0.3333, 0.4374], ["N", 0.8333, 0.6667, 0.4374], ["N", 0.8333, 0.1667, 0.4374], ["Ga", 0.0, 0.5, 0.3937], ["Ga", 0.1667, 0.8333, 0.3937], ["Ga", 0.0, 0.0, 0.3937], ["Ga", 0.1667, 0.3333, 0.3937], ["Ga", 0.3333, 0.6667, 0.3937], ["Ga", 0.3333, 0.1667, 0.3937], ["Ga", 0.5, 0.5, 0.3937], ["Ga", 0.6667, 0.8333, 0.3937], ["Ga", 0.5, 0.0, 0.3937], ["Ga", 0.6667, 0.3333, 0.3937], ["Ga", 0.8333, 0.6667, 0.3937], ["Ga", 0.8333, 0.1667, 0.3937], ["N", 0.1667, 0.6667, 0.3795], ["N", 0.3333, 1.0, 0.3795], ["N", 0.1667, 0.1667, 0.3795], ["N", 0.3333, 0.5, 0.3795], ["N", 0.5, 0.8333, 0.3795], ["N", 0.5, 0.3333, 0.3795], ["N", 0.6667, 0.6667, 0.3795], ["N", 0.8333, 1.0, 0.3795], ["N", 0.6667, 0.1667, 0.3795], ["N", 0.8333, 0.5, 0.3795], ["N", 0.0, 0.8333, 0.3795], ["N", 1.0, 0.3333, 0.3795], ["H", 0.3333, 1.0, 0.3568], ["H", 0.1667, 0.1667, 0.3568], ["H", 0.3333, 0.5, 0.3568], ["H", 0.5, 0.8333, 0.3568], ["H", 0.6667, 0.6667, 0.3568], ["H", 0.6667, 0.1667, 0.3568], ["H", 0.8333, 0.5, 0.3568], ["H", 0.0, 0.8333, 0.3568], ["H", 1.0, 0.3333, 0.3568], ["Ga", 0.9925, 0.4948, 0.0012], ["Ga", 0.1649, 0.8392, 0.9985], ["Ga", 0.9955, 0.0115, 0.9994], ["Ga", 0.1659, 0.3326, 0.9991], ["Ga", 0.3315, 0.6669, 0.0064], ["Ga", 0.3254, 0.1616, 0.9976], ["Ga", 0.5031, 0.5017, 0.9987], ["Ga", 0.6669, 0.831, 0.0004], ["Ga", 0.5009, 0.9993, 0.9988], ["Ga", 0.6638, 0.3342, 0.0002], ["Ga", 0.8339, 0.6682, 0.9995], ["Ga", 0.831, 0.1629, 0.9997], ["N", 0.1627, 0.6678, 0.013], ["N", 0.3335, 0.9994, 0.013], ["N", 0.168, 0.1696, 0.0147], ["N", 0.3349, 0.501, 0.0137], ["N", 0.4994, 0.8322, 0.0148], ["N", 0.493, 0.3295, 0.0127], ["N", 0.6677, 0.6664, 0.0146], ["N", 0.8256, 0.998, 0.0157], ["N", 0.6625, 0.1665, 0.0145], ["N", 0.8304, 0.5009, 0.0155], ["N", 0.9993, 0.8412, 0.0128], ["N", 0.9991, 0.3316, 0.014], ["Ga", 0.1646, 0.6672, 0.058], ["Ga", 0.3339, 0.0007, 0.0569], ["Ga", 0.1672, 0.1668, 0.0575], ["Ga", 0.3338, 0.4983, 0.058], ["Ga", 0.502, 0.8351, 0.0584], ["Ga", 0.4985, 0.3321, 0.0568], ["Ga", 0.6672, 0.6667, 0.0576], ["Ga", 0.8326, 0.0001, 0.0582], ["Ga", 0.6661, 0.1668, 0.0575], ["Ga", 0.8321, 0.5, 0.0581], ["Ga", 0.9994, 0.8349, 0.0568], ["Ga", 0.9997, 0.3323, 0.0575], ["N", 0.0, 0.5, 0.0721], ["N", 0.1667, 0.8333, 0.0721], ["N", 0.0, 0.0, 0.0721], ["N", 0.1667, 0.3333, 0.0721], ["N", 0.3333, 0.6667, 0.0721], ["N", 0.3333, 0.1667, 0.0721], ["N", 0.5, 0.5, 0.0721], ["N", 0.6667, 0.8333, 0.0721], ["N", 0.5, 0.0, 0.0721], ["N", 0.6667, 0.3333, 0.0721], ["N", 0.8333, 0.6667, 0.0721], ["N", 0.8333, 0.1667, 0.0721], ["Ga", 0.0, 0.5, 0.1158], ["Ga", 0.1667, 0.8333, 0.1158], ["Ga", 0.0, 0.0, 0.1158], ["Ga", 0.1667, 0.3333, 0.1158], ["Ga", 0.3333, 0.6667, 0.1158], ["Ga", 0.3333, 0.1667, 0.1158], ["Ga", 0.5, 0.5, 0.1158], ["Ga", 0.6667, 0.8333, 0.1158], ["Ga", 0.5, 0.0, 0.1158], ["Ga", 0.6667, 0.3333, 0.1158], ["Ga", 0.8333, 0.6667, 0.1158], ["Ga", 0.8333, 0.1667, 0.1158], ["N", 0.1667, 0.6667, 0.13], ["N", 0.3333, 1.0, 0.13], ["N", 0.1667, 0.1667, 0.13], ["N", 0.3333, 0.5, 0.13], ["N", 0.5, 0.8333, 0.13], ["N", 0.5, 0.3333, 0.13], ["N", 0.6667, 0.6667, 0.13], ["N", 0.8333, 1.0, 0.13], ["N", 0.6667, 0.1667, 0.13], ["N", 0.8333, 0.5, 0.13], ["N", 0.0, 0.8333, 0.13], ["N", 1.0, 0.3333, 0.13], ["Ga", 0.1667, 0.6667, 0.1736], ["Ga", 0.3333, 1.0, 0.1736], ["Ga", 0.1667, 0.1667, 0.1736], ["Ga", 0.3333, 0.5, 0.1736], ["Ga", 0.5, 0.8333, 0.1736], ["Ga", 0.5, 0.3333, 0.1736], ["Ga", 0.6667, 0.6667, 0.1736], ["Ga", 0.8333, 1.0, 0.1736], ["Ga", 0.6667, 0.1667, 0.1736], ["Ga", 0.8333, 0.5, 0.1736], ["Ga", 0.0, 0.8333, 0.1736], ["Ga", 1.0, 0.3333, 0.1736], ["N", 0.0, 0.5, 0.1879], ["N", 0.1667, 0.8333, 0.1879], ["N", 0.0, 0.0, 0.1879], ["N", 0.1667, 0.3333, 0.1879], ["N", 0.3333, 0.6667, 0.1879], ["N", 0.3333, 0.1667, 0.1879], ["N", 0.5, 0.5, 0.1879], ["N", 0.6667, 0.8333, 0.1879], ["N", 0.5, 0.0, 0.1879], ["N", 0.6667, 0.3333, 0.1879], ["N", 0.8333, 0.6667, 0.1879], ["N", 0.8333, 0.1667, 0.1879], ["Ga", 0.0, 0.5, 0.2315], ["Ga", 0.1667, 0.8333, 0.2315], ["Ga", 0.0, 0.0, 0.2315], ["Ga", 0.1667, 0.3333, 0.2315], ["Ga", 0.3333, 0.6667, 0.2315], ["Ga", 0.3333, 0.1667, 0.2315], ["Ga", 0.5, 0.5, 0.2315], ["Ga", 0.6667, 0.8333, 0.2315], ["Ga", 0.5, 0.0, 0.2315], ["Ga", 0.6667, 0.3333, 0.2315], ["Ga", 0.8333, 0.6667, 0.2315], ["Ga", 0.8333, 0.1667, 0.2315], ["N", 0.1667, 0.6667, 0.2458], ["N", 0.3333, 1.0, 0.2458], ["N", 0.1667, 0.1667, 0.2458], ["N", 0.3333, 0.5, 0.2458], ["N", 0.5, 0.8333, 0.2458], ["N", 0.5, 0.3333, 0.2458], ["N", 0.6667, 0.6667, 0.2458], ["N", 0.8333, 1.0, 0.2458], ["N", 0.6667, 0.1667, 0.2458], ["N", 0.8333, 0.5, 0.2458], ["N", 0.0, 0.8333, 0.2458], ["N", 1.0, 0.3333, 0.2458], ["H", 0.3333, 1.0, 0.2685], ["H", 0.1667, 0.1667, 0.2685], ["H", 0.3333, 0.5, 0.2685], ["H", 0.5, 0.8333, 0.2685], ["H", 0.6667, 0.6667, 0.2685], ["H", 0.6667, 0.1667, 0.2685], ["H", 0.8333, 0.5, 0.2685], ["H", 0.0, 0.8333, 0.2685], ["H", 1.0, 0.3333, 0.2685], ["O", 0.3541, 0.0832, 0.7808], ["O", 0.5518, 0.3792, 0.9051], ["La", 0.5235, 0.8331, 0.8592], ["Ta", 0.6364, 0.8283, 0.7091], ["O", 0.6395, 0.863, 0.765], ["La", 0.8698, 0.7969, 0.8655], ["O", 0.9667, 0.4853, 0.9607], ["O", 0.5673, 0.6412, 0.7256], ["O", 0.356, 0.446, 0.8508], ["O", 0.5505, 0.1061, 0.8578], ["O", 0.0663, 0.2817, 0.8482], ["Ta", 0.0521, 0.6378, 0.755], ["O", 0.3975, 0.0394, 0.9132], ["O", 0.8193, 0.3201, 0.7066], ["O", 0.9635, 0.4257, 0.7572], ["O", 0.6758, 0.3565, 0.959], ["O", 0.2141, 0.6115, 0.7578], ["O", 0.3894, 0.3403, 0.7091], ["O", 0.6981, 0.9897, 0.8983], ["Ta", 0.6754, 0.5361, 0.9312], ["O", 0.6328, 0.327, 0.7433], ["O", 0.7843, 0.1804, 0.961], ["O", 0.9291, 0.4462, 0.8678], ["O", 0.4612, 0.7503, 0.9105], ["O", 0.7349, 0.5239, 0.845], ["La", 0.4076, 0.3031, 0.7626], ["O", 0.6742, 0.8373, 0.9596], ["La", 0.4058, 0.8648, 0.7646], ["Ta", 0.5391, 0.4938, 0.8379], ["Ta", 0.0745, 0.2196, 0.932], ["O", 0.8433, 0.3298, 0.8146], ["O", 0.6036, 0.2936, 0.7988], ["O", 0.0548, 0.0267, 0.8494], ["La", 0.0955, 0.973, 0.7947], ["O", 0.642, 0.8022, 0.668], ["O", 0.825, 0.8914, 0.7196], ["O", 0.8381, 0.8613, 0.7985], ["Ta", 0.3145, 0.829, 0.6894], ["Ta", 0.7642, 0.3313, 0.7717], ["O", 0.1929, 0.3596, 0.9586], ["O", 0.9912, 0.7982, 0.7546], ["O", 0.5377, 0.5076, 0.797], ["Ta", 0.4706, 0.1205, 0.8169], ["O", 0.9638, 0.1194, 0.7794], ["La", 0.7445, 0.6827, 0.7638], ["La", 0.8177, 0.1951, 0.865], ["O", 0.7583, 0.1593, 0.7662], ["O", 0.4657, 0.2779, 0.8479], ["Ta", 0.8108, 0.3269, 0.9367], ["O", 0.2767, 0.7417, 0.8672], ["La", 0.903, 0.1614, 0.7145], ["O", 0.98, 0.1004, 0.966], ["O", 0.1506, 0.7258, 0.7172], ["O", 0.3105, 0.6695, 0.6672], ["Ta", 0.8979, 0.5136, 0.8324], ["Ta", 0.2391, 0.1974, 0.6876], ["La", 0.1109, 0.3724, 0.7934], ["O", 0.2464, 0.3771, 0.7552], ["Ta", 0.7756, 0.999, 0.791], ["O", 0.6778, 0.3676, 0.665], ["La", 0.3161, 0.5254, 0.7159], ["O", 0.1781, 0.8416, 0.6647], ["O", 0.6834, 0.2383, 0.9047], ["O", 0.4971, 0.9582, 0.9591], ["O", 0.0624, 0.0452, 0.9177], ["O", 0.8609, 0.1554, 0.6668], ["O", 0.1007, 0.5554, 0.8239], ["O", 0.3716, 0.9786, 0.718], ["O", 0.8433, 0.5157, 0.9155], ["O", 0.1474, 0.8329, 0.9571], ["O", 0.8835, 0.5852, 0.723], ["La", 0.5729, 0.1669, 0.6994], ["O", 0.2719, 0.1164, 0.9577], ["O", 0.847, 0.6578, 0.9589], ["O", 0.5435, 0.524, 0.959], ["O", 0.4309, 0.7742, 0.7163], ["O", 0.3607, 0.1613, 0.6642], ["O", 0.6649, 0.0146, 0.7125], ["O", 0.5525, 0.0233, 0.8031], ["O", 0.237, 0.2249, 0.8125], ["O", 0.6185, 0.6831, 0.8491], ["O", 0.2838, 0.9632, 0.8315], ["O", 0.4695, 0.9679, 0.6647], ["O", 0.7492, 0.0005, 0.8326], ["Ta", 0.019, 0.6653, 0.9321], ["Ta", 0.8519, 0.4847, 0.6868], ["O", 0.723, 0.683, 0.9064], ["O", 0.062, 0.0354, 0.6662], ["O", 0.0084, 0.723, 0.8373], ["O", 0.8541, 0.655, 0.6669], ["Ta", 0.5883, 0.8973, 0.9325], ["La", 0.1743, 0.4986, 0.8804], ["La", 0.0077, 0.847, 0.7026], ["O", 0.139, 0.6126, 0.9191], ["O", 0.1935, 0.3005, 0.8975], ["O", 0.164, 0.7796, 0.7855], ["O", 0.865, 0.5462, 0.7856], ["Ta", 0.2153, 0.7623, 0.8298], ["O", 0.3747, 0.7641, 0.814], ["O", 0.9557, 0.2854, 0.9151], ["O", 0.1912, 0.3305, 0.6704], ["Ta", 0.1965, 0.2138, 0.8545], ["Ta", 0.2078, 0.0017, 0.9232], ["Ta", 0.4917, 0.1993, 0.8876], ["O", 0.2831, 0.134, 0.8861], ["O", 0.1516, 0.0951, 0.7216], ["O", 0.0031, 0.5062, 0.665], ["O", 0.0631, 0.8155, 0.9041]]}, "definitions": "The barrier for holes is the channel's valence edge less the insulator's, and that for electrons is the insulator's conduction edge less the channel's. By our own rule, the glass's valence edge passes over one filled level for every 20 anions, which in oxides usually puts it 0.2 to 0.7 eV under the highest, and with nitrogen can put it further. Its conduction edge passes over up to as many empty levels that are spread over fewer than ten atoms.", "run_times": ["r²SCAN and HSE06 on the channel's crystal (4 atoms): 11 s on 16 vCPUs (Intel Xeon).", "melt, quench and vibrations of the glass with PET-MAD, 6 runs (93 atoms): 1,301 to 1,402 s each on 4 vCPUs (AMD EPYC).", "r²SCAN relaxation of the glass in the DFT code, 6 runs (93 atoms): 274 to 782 s each on 16 vCPUs (AMD EPYC, Intel Xeon).", "levels of the glass in the DFT code, once with HSE06 and twice with dielectric-dependent PBE0, 6 runs (93 atoms): 253 to 1,895 s each on 16 vCPUs (AMD EPYC, Intel Xeon).", "melt and quench of the insulator on the channel with PET-MAD, 10 runs (276 atoms): 1,216 to 1,823 s each on 16 vCPUs (AMD EPYC).", "r²SCAN relaxation of the stack in the DFT code, 10 runs (366 atoms): 496 to 936 s each on 16 vCPUs (Intel Xeon)."]}